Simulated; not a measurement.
{"formula": "VNiSb", "space_group": "P4/nmm", "property": "electric field gradients and quadrupole couplings", "method": {"name": "r²SCAN", "program": "our DFT code", "known_error": "In our tests on 74 crystals, none a known magnet or with a U, 83 quadrupole couplings lay typically 10% from the measured ones, but small ones can be far off, and in four salts with nearly degenerate d orbitals Fe's Mössbauer splittings were mostly 1.6 to 3 times too large."}, "notes": ["The gradients are for atoms at rest. Vzz is the tensor's principal value of largest size. A coupling is the size of eQVzz/h, for the isotope's tabulated quadrupole moment Q (Stone, IAEA, INDC(NDS)-0833, 2021).", "Spin–orbit coupling is left out, which can move the gradients at and beside Sb. In our tests it moved some heavy elements' by next to nothing, and Bi's in Bi₂Se₃ by over half.", "The gradient at Ni is less sure than the known error says. In our repeats of gradients over 0.3 × 10²¹ V/m² that passed our other checks, our DFT code's and VASP's sizes differed by over a quarter at 17 of 48 sites of Ni and 12 of 44 of Ir, against 4% of all others.", "The gradients are those of the magnetic state, whose order, uneven filling of the orbitals or slight distortion can give a site a gradient or an asymmetry that the structure's symmetry forbids. Where it makes a site's atoms differ, the largest is given. An NQR line leaves out the hyperfine field of that order, which would split it.", "The remaining notes are on the crystal's structure and ground state.", "r²SCAN can give a metal moments that are too large, or that the real one lacks, and can choose the wrong order."], "caution": "Some of these results are doubtful; see the notes after them.", "values": {"sites": {"V": {"Vzz_1e21_V_per_m2": 0.23, "asymmetry": 0.0, "isotope": "51V", "quadrupole_coupling_size_MHz": 0.288, "highest_NQR_line_MHz": 0.062}, "Ni": {"Vzz_1e21_V_per_m2": -0.62, "asymmetry": 0.0, "isotope": "61Ni", "quadrupole_coupling_size_MHz": 2.44, "highest_NQR_line_MHz": 1.22}, "Sb": {"Vzz_1e21_V_per_m2": -9.69, "asymmetry": 0.0, "Vzz_axis": "along c (towards a neighbouring Ni)", "isotope": "121Sb", "quadrupole_coupling_size_MHz": 127, "highest_NQR_line_MHz": 38.2}}}, "structure": {"origin_choice": 2, "cell": {"a": 3.774, "c": 6.558}, "sites": [["V", "2a", 0.75, 0.25, 0], ["Ni", "2c", 0.25, 0.25, 0.2831], ["Sb", "2c", 0.25, 0.25, 0.6797]], "relaxed_in": "r²SCAN", "starting_structure": "a calculated one from the Alexandria database"}, "ground_state": {"method": "r²SCAN", "program": "our DFT code", "energy_above_hull_meV_per_atom": 6, "magnetic_order": "antiferromagnetic"}, "notes_on_the_results": {"notes": ["By Löwdin's projections, Sb's p orbital along the axis of Vzz holds 1.29 electrons, and the two across it 1.20 each on average. These counts move charge from anions to cations, so they compare only between sites with like neighbours, and to about 0.03 electron. In our tests an imbalance of under 0.2 electron followed the gradient poorly.", "At V and Ni, a coarser mesh of k-points may change the gradient by up to a quarter, or by 0.04 × 10²¹ V/m² where it is small."]}, "run_times": {"this_property": ["Our DFT code, r²SCAN single point with electric field gradients, 2 runs (12 atoms, spin-polarised): 20 s (486 k-points) and 32 s (972 k-points) on 16 vCPUs (AMD EPYC).", "Our DFT code, r²SCAN single point (12 atoms, 486 k-points, spin-polarised): 26 s on 16 vCPUs (AMD EPYC).", "Together these used 21 vCPU-minutes."]}}